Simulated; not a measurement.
{"formula": "Ni2CoS4", "space_group": "Fd-3m", "property": "electric field gradients and quadrupole couplings", "method": {"name": "r²SCAN", "program": "our DFT code", "known_error": "In our tests on 74 crystals, none a known magnet or with a U, 83 quadrupole couplings lay typically 10% from the measured ones, but small ones can be far off, and in four salts with nearly degenerate d orbitals Fe's Mössbauer splittings were mostly 1.6 to 3 times too large."}, "notes": ["The gradients are for atoms at rest. Vzz is the tensor's principal value of largest size. A coupling is the size of eQVzz/h, for the isotope's tabulated quadrupole moment Q (Stone, IAEA, INDC(NDS)-0833, 2021).", "The gradient at Ni is less sure than the known error says. In our repeats of gradients over 0.3 × 10²¹ V/m² that passed our other checks, our DFT code's and VASP's sizes differed by over a quarter at 17 of 48 sites of Ni and 12 of 44 of Ir, against 4% of all others.", "The gradients are those of the magnetic state, whose order, uneven filling of the orbitals or slight distortion can give a site a gradient or an asymmetry that the structure's symmetry forbids. Where it makes a site's atoms differ, the largest is given. An NQR line leaves out the hyperfine field of that order, which would split it.", "The remaining notes are on the crystal's structure and ground state.", "A real form can lie above another if it is made at high pressure or temperature. DFT can also misrank two forms, as r²SCAN puts rutile above anatase, and hcp Co above bcc.", "Without a U, r²SCAN can turn an insulating sulfide or selenide with moments into a metal, as r²SCAN did GaV₄S₈ in our tests, though most such metals had no gap in HSE06 either.", "r²SCAN can give a metal moments that are too large, or that the real one lacks, and can choose the wrong order."], "caution": "Some of these results are doubtful; see the notes after them.", "structure": {"origin_choice": 2, "cell": {"a": 9.505}, "sites": [["Ni", "16c", 0, 0, 0], ["Co", "8b", 0.375, 0.375, 0.375], ["S", "32e", 0.242, 0.242, 0.242]], "relaxed_in": "r²SCAN", "starting_structure": "a calculated one from the Materials Project"}, "values": {"sites": {"Ni": {"Vzz_1e21_V_per_m2": -1.99, "asymmetry": 0.0, "isotope": "61Ni", "quadrupole_coupling_size_MHz": 7.78, "highest_NQR_line_MHz": 3.89}, "Co": {"Vzz_1e21_V_per_m2": 0.0}, "S": {"Vzz_1e21_V_per_m2": -0.55, "asymmetry": 0.0, "Vzz_axis": "along ⟨111⟩ (towards a neighbouring Co)", "isotope": "33S", "quadrupole_coupling_size_MHz": 0.926, "highest_NQR_line_MHz": 0.463}}}, "ground_state": {"method": "r²SCAN", "program": "our DFT code", "energy_above_hull_meV_per_atom": 38, "magnetic_order": "ferrimagnetic"}, "notes_on_the_results": {"notes": ["Among the atoms of S, Vzz lies along 4 different directions.", "By Löwdin's projections, S's p orbital along the axis of Vzz holds 1.55 electrons, and the two across it 1.54 each on average. These counts move charge from anions to cations, so they compare only between sites with like neighbours, and to about 0.03 electron. In our tests an imbalance of under 0.2 electron followed the gradient poorly.", "At Ni, a coarser mesh of k-points may change the gradient by up to a quarter, or by 0.04 × 10²¹ V/m² where it is small.", "The remaining notes are on the crystal's structure and ground state.", "The crystal lies 38 meV per atom above another structure of this formula, one from the Materials Project in space group Imma."]}, "run_times": {"this_property": ["Our DFT code, r²SCAN single point with electric field gradients (14 atoms, 1,024 k-points, spin-polarised): 21 s on 16 vCPUs (AMD EPYC).", "Our DFT code, r²SCAN single point with electric field gradients (14 atoms, 432 k-points, spin-polarised): 29 s on 4 vCPUs (AMD EPYC).", "Our DFT code, r²SCAN single point (14 atoms, 432 k-points, spin-polarised): 36 s on 4 vCPUs (AMD EPYC).", "Together these used 9.9 vCPU-minutes."]}}